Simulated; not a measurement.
{"material": "amorphous SiO₂/largely crystalline HfO₂ with an oxide layer of 75% B and 25% La", "family": "dipole layers between amorphous silica and largely crystalline hafnia", "design": {"dopant": "B", "codopant": "La", "share": 25}, "added_cations_1e14_per_cm2": {"B": 5.44, "La": 1.81}, "method": "Learned potentials made this structure. NEP89 quenched the two films, and PET-MAD relaxed them, and then, with every mass set to 25 u, melted the middle of the stack at 5000 K, held it at 3200 K for 4.5 ps, cooled it to 1400 K in 9 ps and then to 100 K, and relaxed it. r²SCAN at 500 eV (PAW, Γ point, dipole correction) then relaxed it for up to 12 steps, towards 0.12 eV/Å. Atoms tagged 0 stayed where the potentials put them, and those tagged 2 moved as one body. The undoped stacks' and crystalline oxides' values were calculated beforehand in the DFT code, with the same PAW files. A threshold shift is the vacuum step of a blank, which is the same stack with a layer of HfO₂, less this stack's.", "check_against_measurements": "This method missed its check: for six elements, differences between mean shifts were 0.32 V off, where 0.25 was allowed and predicting no change gives 0.44. That supports a large change's direction, and not its size. The other quantities are unchecked.", "limits": "There is no silicon channel, gate metal or fixed charge, and the layer was put at the interface by hand. The potentials have no explicit long-range electrostatics. PET-MAD's energies favour large dipoles more than r²SCAN's do, so it probably exaggerates differences between layers. The slab's free faces can set its gap. The melt's height is fixed by an assumed volume for each oxide, which the added thickness mostly repeats.", "note": "This is one small glass. Its step scatters from glass to glass by 0.6 to 1.2 V, depending on the layer, so only the mean of many is a prediction. A state's shares are as the DFT code divides it among the atoms, and another division would give other shares.", "zero_of_the_shifts": "The blank only adds HfO₂ to HfO₂, which should shift nothing, yet its vacuum step lies 0.26 ± 0.05 V from that of the stack with no layer, for an unknown cause. So the zero of these shifts is unsure by about that much, and those from the blank were mostly more negative than the measured ones.", "threshold_shift_of_all_cells_V": {"mean": -0.348, "standard_error": 0.078, "cells": 126, "mean_from_the_stack_with_no_layer": -0.085}, "r2SCAN": {"vacuum_step_hafnia_less_silica_eV": -1.87, "slab_gap_eV": 3.751, "highest_filled_state_shares": {"O": 0.94, "Si": 0.04, "Hf": 0.01, "La": 0.0, "B": 0.0}, "lowest_empty_state_shares": {"O": 0.4, "Si": 0.0, "Hf": 0.6, "La": 0.0, "B": 0.0}, "threshold_shift_V": 0.919, "largest_force_left_eV_per_angstrom": 0.052, "dopants": {"B": {"effective_coordination_number": 3.14, "oxygen_bond_angstrom": 1.388, "share_of_its_oxygens_on_Si": 0.18, "share_of_its_oxygens_on_Hf": 0.59}, "La": {"effective_coordination_number": 5.74, "oxygen_bond_angstrom": 2.441, "share_of_its_oxygens_on_Si": 0.27, "share_of_its_oxygens_on_Hf": 0.45}}, "Si_O_Si_bridges": 46, "oxygens_on_one_Si": 5, "O_O_bonds": 0}, "structure_from_the_learned_potentials": {"cell_angstrom": [10.5, 10.5, 29.0], "elements": "O O O O Si O O Si O O O Si O O Si O O Si O O O O O O O O O O Si O Si O Si O O Si O Si O O O O Si O Si O O Si O O Si Si Si O O Si O O O O O Si Si O Si Si O Si Si Si O O O O O O O O O O Hf Hf Hf Hf Hf O Hf O O Hf Hf O O O O O O O O Hf O O O Hf Hf O Hf O O Hf Hf O Hf O O Hf O O O O O O Hf O O Hf Hf Hf O O Hf Hf Hf O Hf O O O O O O O O O O La O O O O La O B O O O O O B O B B B B", "tags": "01000010101100001000110010110110011101110110101010101000111111100011011021212121222121112212122222112212122111122221211112211211211122221111122111111111111111111111", "positions_angstrom": [[1.927, 1.31, 7.802], [8.34, 8.195, 12.551], [3.949, 4.829, 6.031], [0.362, 1.265, 5.682], [1.901, 1.433, 6.17], [4.692, 8.739, 5.547], [6.302, 6.834, 12.005], [2.369, 4.428, 6.161], [1.448, 1.587, 12.515], [0.579, 6.617, 7.605], [1.17, 6.32, 11.947], [5.276, 6.639, 10.705], [9.398, 4.539, 7.382], [5.057, 4.369, 8.232], [8.849, 8.543, 6.227], [2.846, 0.21, 5.655], [10.127, 9.966, 11.934], [0.757, 1.27, 8.919], [10.086, 7.746, 5.506], [2.122, 8.178, 6.026], [8.452, 10.455, 13.719], [9.024, 5.751, 11.906], [7.41, 8.107, 5.594], [7.438, 3.297, 8.608], [4.565, 1.322, 12.112], [5.612, 6.641, 6.841], [5.049, 7.801, 9.605], [2.013, 8.663, 11.309], [5.364, 5.053, 6.801], [0.424, 3.927, 12.013], [4.501, 2.88, 11.669], [6.166, 9.104, 7.665], [8.04, 3.655, 7.13], [2.966, 3.258, 11.231], [0.064, 5.187, 9.727], [8.854, 8.374, 9.42], [9.86, 1.13, 8.114], [3.509, 9.262, 13.616], [4.517, 9.343, 12.346], [0.791, 2.453, 9.996], [2.357, 2.89, 5.608], [8.344, 9.661, 10.243], [7.922, 6.932, 11.629], [6.804, 4.389, 6.32], [1.43, 2.793, 11.451], [1.598, 4.3, 7.617], [3.588, 4.584, 16.213], [5.981, 8.136, 6.358], [6.867, 10.478, 11.943], [1.528, 5.65, 5.406], [5.332, 0.011, 11.526], [9.491, 1.085, 6.527], [6.096, 3.918, 9.363], [8.904, 10.156, 6.075], [3.611, 9.394, 7.853], [0.962, 7.053, 6.088], [5.836, 7.67, 15.025], [10.374, 8.122, 9.984], [7.965, 7.139, 10.017], [1.076, 10.435, 9.745], [6.067, 5.317, 10.182], [8.428, 9.821, 12.08], [2.468, 7.261, 11.965], [8.875, 8.168, 7.801], [4.966, 9.235, 8.744], [0.256, 5.11, 8.12], [3.776, 6.453, 11.377], [0.01, 5.343, 11.349], [3.306, 9.262, 6.254], [0.6, 9.331, 10.803], [5.088, 10.351, 9.906], [8.444, 2.309, 6.307], [2.628, 6.575, 23.532], [4.38, 8.401, 17.896], [2.624, 1.326, 23.534], [9.459, 9.374, 16.18], [6.126, 9.015, 23.59], [9.98, 1.624, 15.711], [4.373, 1.365, 21.58], [9.598, 5.446, 19.881], [9.627, 5.204, 22.06], [4.376, 2.618, 23.164], [0.878, 7.867, 23.162], [7.99, 6.955, 19.442], [7.875, 7.868, 23.162], [6.493, 9.686, 16.048], [9.446, 4.368, 17.897], [7.89, 8.547, 18.057], [7.876, 1.368, 21.579], [0.877, 2.617, 23.163], [0.828, 1.511, 19.5], [2.627, 9.016, 23.594], [2.638, 0.247, 19.98], [0.878, 4.089, 21.774], [0.872, 1.367, 21.578], [2.627, 3.767, 23.592], [9.625, 6.572, 23.532], [7.874, 6.618, 21.577], [0.974, 0.242, 17.988], [2.428, 4.174, 17.816], [6.125, 6.574, 23.532], [9.627, 3.763, 23.585], [9.555, 0.246, 19.882], [2.629, 10.454, 22.065], [9.819, 9.42, 18.213], [6.126, 1.325, 23.534], [6.126, 5.204, 22.061], [9.774, 2.703, 19.128], [8.381, 6.098, 17.645], [4.432, 6.819, 19.324], [6.082, 9.566, 18.245], [7.876, 9.341, 21.774], [6.126, 10.454, 22.064], [9.627, 9.012, 23.585], [6.127, 3.766, 23.589], [7.897, 1.685, 19.454], [4.374, 6.615, 21.575], [6.13, 7.92, 19.652], [0.761, 5.417, 17.847], [2.404, 2.725, 19.317], [7.594, 3.67, 18.703], [4.376, 4.089, 21.775], [4.376, 7.866, 23.162], [9.728, 7.996, 19.703], [6.046, 2.816, 20.04], [7.877, 2.618, 23.163], [0.929, 6.766, 19.415], [8.456, 0.43, 15.574], [4.376, 9.339, 21.775], [2.69, 7.968, 19.745], [2.686, 9.462, 18.395], [4.29, 1.816, 19.425], [9.628, 10.454, 22.062], [0.88, 9.34, 21.776], [2.627, 5.204, 22.062], [7.876, 4.09, 21.773], [7.827, 0.688, 17.738], [6.228, 0.28, 19.873], [4.335, 0.396, 18.046], [2.675, 5.435, 19.644], [4.923, 5.727, 17.755], [9.627, 1.322, 23.535], [0.875, 6.615, 21.578], [4.963, 3.891, 12.813], [7.277, 5.412, 14.854], [8.06, 7.457, 15.668], [6.266, 5.268, 19.918], [5.965, 4.069, 16.231], [8.414, 3.845, 16.239], [1.693, 1.804, 14.891], [4.905, 5.512, 14.292], [5.488, 2.833, 10.361], [1.79, 1.07, 13.723], [2.29, 10.298, 13.746], [4.431, 3.396, 18.064], [1.0, 3.022, 16.863], [4.346, 9.52, 14.989], [1.0, 8.244, 17.923], [6.556, 3.986, 19.508], [2.964, 7.687, 13.5], [0.728, 2.136, 15.815], [5.54, 8.955, 15.328], [7.255, 4.429, 15.816], [4.839, 4.451, 17.078]]}, "structure_after_r2SCAN": {"cell_angstrom": [10.5, 10.5, 29.0], "elements": "O O O O Si O O Si O O O Si O O Si O O Si O O O O O O O O O O Si O Si O Si O O Si O Si O O O O Si O Si O O Si O O Si Si Si O O Si O O O O O Si Si O Si Si O Si Si Si O O O O O O O O O O Hf Hf Hf Hf Hf O Hf O O Hf Hf O O O O O O O O Hf O O O Hf Hf O Hf O O Hf Hf O Hf O O Hf O O O O O O Hf O O Hf Hf Hf O O Hf Hf Hf O Hf O O O O O O O O O O La O O O O La O B O O O O O B O B B B B", "tags": "01000010101100001000110010110110011101110110101010101000111111100011011021212121222121112212122222112212122111122221211112211211211122221111122111111111111111111111", "positions_angstrom": [[1.927, 1.31, 7.802], [8.433, 8.227, 12.538], [3.949, 4.829, 6.031], [0.362, 1.265, 5.682], [1.901, 1.433, 6.17], [4.692, 8.739, 5.547], [6.398, 6.838, 11.943], [2.369, 4.428, 6.161], [1.476, 1.487, 12.443], [0.579, 6.617, 7.605], [1.264, 6.291, 11.927], [5.362, 6.62, 10.65], [9.398, 4.539, 7.382], [5.057, 4.369, 8.232], [8.849, 8.543, 6.227], [2.846, 0.21, 5.655], [10.33, 9.733, 11.91], [0.757, 1.27, 8.919], [10.086, 7.746, 5.506], [2.122, 8.178, 6.026], [8.679, 10.788, 13.319], [9.125, 5.782, 11.885], [7.41, 8.107, 5.594], [7.438, 3.297, 8.608], [4.682, 1.267, 12.109], [5.612, 6.641, 6.841], [5.076, 7.799, 9.594], [2.198, 8.558, 11.141], [5.364, 5.053, 6.801], [0.5, 3.902, 12.025], [4.568, 2.815, 11.631], [6.166, 9.104, 7.665], [8.04, 3.655, 7.13], [3.017, 3.185, 11.246], [0.099, 5.157, 9.728], [8.988, 8.383, 9.386], [9.86, 1.13, 8.114], [3.649, 9.198, 13.538], [4.596, 9.26, 12.238], [0.796, 2.445, 9.998], [2.357, 2.89, 5.608], [8.58, 9.736, 10.17], [8.018, 6.952, 11.611], [6.804, 4.389, 6.32], [1.476, 2.746, 11.44], [1.598, 4.3, 7.617], [4.06, 4.392, 15.74], [5.981, 8.136, 6.358], [6.938, 10.286, 11.808], [1.528, 5.65, 5.406], [5.409, -0.044, 11.469], [9.491, 1.085, 6.527], [6.106, 3.9, 9.341], [8.904, 10.156, 6.075], [3.611, 9.394, 7.853], [0.962, 7.053, 6.088], [6.184, 7.747, 14.682], [10.51, 8.063, 9.865], [8.043, 7.22, 10.022], [1.136, 10.425, 9.71], [6.168, 5.31, 10.138], [8.596, 9.848, 11.92], [2.587, 7.198, 11.906], [8.875, 8.168, 7.801], [4.966, 9.235, 8.744], [0.256, 5.11, 8.12], [3.895, 6.36, 11.365], [0.095, 5.313, 11.342], [3.306, 9.262, 6.254], [0.77, 9.236, 10.711], [5.097, 10.377, 9.86], [8.444, 2.309, 6.307], [3.214, 6.595, 22.968], [4.985, 8.422, 17.383], [3.21, 1.346, 22.971], [9.881, 9.548, 15.639], [6.712, 9.035, 23.027], [10.396, 1.75, 15.385], [4.959, 1.385, 21.017], [10.173, 5.492, 19.328], [10.213, 5.224, 21.497], [4.963, 2.638, 22.601], [1.464, 7.887, 22.599], [8.587, 7.012, 18.886], [8.461, 7.888, 22.599], [6.87, 9.784, 15.588], [10.032, 4.408, 17.36], [8.468, 8.638, 17.55], [8.462, 1.388, 21.016], [1.463, 2.637, 22.6], [1.39, 1.55, 18.927], [3.213, 9.036, 23.031], [3.194, 0.246, 19.41], [1.464, 4.109, 21.211], [1.458, 1.386, 21.015], [3.213, 3.787, 23.029], [10.211, 6.592, 22.969], [8.46, 6.637, 21.014], [1.555, 0.3, 17.399], [2.998, 4.231, 17.427], [6.711, 6.594, 22.969], [10.213, 3.783, 23.022], [10.136, 0.27, 19.289], [3.215, 10.474, 21.502], [10.43, 9.454, 17.62], [6.712, 1.345, 22.971], [6.712, 5.224, 21.498], [10.315, 2.757, 18.678], [8.992, 6.18, 17.098], [5.005, 6.856, 18.788], [6.656, 9.618, 17.759], [8.462, 9.361, 21.211], [6.712, 10.474, 21.501], [10.213, 9.032, 23.022], [6.713, 3.786, 23.026], [8.467, 1.767, 18.944], [4.96, 6.635, 21.012], [6.712, 7.939, 19.124], [1.367, 5.498, 17.338], [2.988, 2.743, 18.849], [8.177, 3.735, 18.157], [4.962, 4.108, 21.212], [4.962, 7.886, 22.599], [10.33, 8.052, 19.142], [6.647, 2.862, 19.521], [8.463, 2.638, 22.6], [1.5, 6.841, 18.865], [8.826, 0.629, 15.191], [4.962, 9.359, 21.212], [3.256, 8.003, 19.153], [3.281, 9.504, 17.787], [4.885, 1.816, 18.912], [10.214, 10.474, 21.499], [1.466, 9.36, 21.212], [3.213, 5.223, 21.499], [8.462, 4.11, 21.21], [8.209, 0.799, 17.24], [6.769, 0.328, 19.377], [4.91, 0.43, 17.517], [3.246, 5.462, 19.189], [5.289, 5.718, 17.19], [10.213, 1.342, 22.972], [1.462, 6.635, 21.014], [5.12, 3.854, 12.69], [7.666, 5.529, 14.418], [8.489, 7.586, 15.127], [6.816, 5.31, 19.337], [6.498, 4.06, 15.792], [8.937, 3.964, 15.704], [2.16, 1.819, 14.707], [5.227, 5.592, 14.016], [5.485, 2.786, 10.284], [2.015, 1.014, 13.592], [2.42, 10.212, 13.647], [5.023, 3.388, 17.622], [1.4, 3.113, 16.579], [4.558, 9.474, 14.863], [1.578, 8.288, 17.32], [7.125, 4.03, 18.946], [3.063, 7.642, 13.443], [1.154, 2.207, 15.545], [5.854, 9.002, 15.021], [7.744, 4.51, 15.332], [5.341, 4.376, 16.59]]}, "run_times": ["melt and quench of 2 cells with the learned potential PET-MAD, 64 runs (164 atoms): 2,804 to 8,060 s each on 4 vCPUs (AMD EPYC, Intel Xeon).", "r²SCAN relaxation, 128 runs (164 atoms): 140 to 1,223 s each on 16 vCPUs (AMD EPYC, Intel Xeon).", "HSE06 single point, 4 runs (164 atoms): 433 to 554 s each on 16 vCPUs (AMD EPYC)."]}